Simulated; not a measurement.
{"formula": "Sc8Te", "space_group": "I4/mmm", "property": "relaxed structure and formation energy", "method": {"name": "r²SCAN", "program": "dft", "known_error": "On alloys and other crystals with few anions or none in our tests, it missed measured formation enthalpies by 0.05 eV per atom and volumes by 1.5% on average. Its competing phases and elements may have used any of our builds. Put on one zero, their energies agreed within 0.13 meV per atom in nine of ten, but about one magnetic run in fifty ended in another state."}, "notes": ["DFT took every step of the relaxation. No distortion of lower symmetry was looked for, except any that an order of spins or orbitals brings, so the crystal may be unstable against one.", "The values with spin–orbit coupling rest on a further run, with no atom moved and the spins started along c. All the others leave it out.", "The hull is built from a list of measured and predicted phases of these elements, in the same method. Most of those were relaxed by a learned potential and then loosely by DFT, which in a few left the potential's cell as it was.", "In our tests the cohesive energies of 22 transition metals missed by 0.4 eV per atom on average, and a compound carries its elements' errors in proportion.", "The states at the Fermi level are averaged over about 0.1 eV.", "A label such as Sc1 counts that element's sites, in the structure's order.", "The formation energy is relative to hcp Sc (ferromagnetic in r²SCAN, unlike the real metal; the moments lower that metal by about 40 meV per Sc atom) and trigonal Te."], "caution": "Some of these results are doubtful; see the notes after them.", "structure": {"cell": {"a": 10.008, "c": 4.321}, "sites": [["Sc", "8h", 0.3355, 0.3355, 0], ["Sc", "8i", 0.3375, 0, 0], ["Te", "2a", 0, 0, 0]], "relaxed_in": "r²SCAN", "before_relaxation": {"source": "a calculated one from the Alexandria database", "space_group": "I4/mmm", "cell": {"a": 9.859, "c": 4.403}, "sites": [["Sc", "8h", 0.335, 0.335, 0], ["Sc", "8i", 0.3357, 0, 0], ["Te", "2a", 0, 0, 0]]}}, "values": {"formation_energy_eV_per_atom": -0.175, "energy_above_hull_meV_per_atom": 135, "cohesive_energy_eV_per_atom": 4.01, "band_gap_eV": 0.0, "states_at_fermi_level_per_eV_per_atom": 0.9, "unenhanced_sommerfeld_coefficient_mJ_per_K2_per_mol_of_atoms": 2.11, "density_g_per_cm3": 3.74, "volume_Å3_per_atom": 24.05, "magnetic_order": "ferrimagnetic", "kind_of_order_is_decided_in_this_method": false, "net_moment_μB_per_formula_unit": 0.24, "formation_energy_with_spin_orbit_eV_per_atom": -0.173, "band_gap_with_spin_orbit_eV": 0.0, "states_at_fermi_level_with_spin_orbit_per_eV_per_atom": 0.92, "dimensions_of_bonding": 3, "is_polar": false, "nearest_neighbours_Å": {"Sc–Sc": 3.16, "Sc–Te": 3.18}, "neighbours": {"Sc1": "2 Te at 3.18 Å and 10 Sc at 3.22 to 3.36 Å", "Sc2": "11 Sc at 3.16 to 3.36 Å and 1 Te at 3.38 Å", "Te": "12 Sc (8 at 3.18 and 4 at 3.38 Å) [TeSc₁₂ cuboctahedron]"}, "lowest_mixture_of_other_formulas": [{"formula": "Sc", "share_of_atoms": 0.593}, {"formula": "Sc8Te3", "space_group": "C2/m", "share_of_atoms": 0.407, "formation_energy_eV_per_atom": -0.761, "structure_is_from": "the Materials Project"}], "energy_above_that_mixture_meV_per_atom": 135, "lower_form_from_a_second_start": {"space_group": "I4/mmm", "cell": {"a": 10.837, "c": 3.734}, "sites": [["Sc", "8h", 0.3337, 0.3337, 0], ["Sc", "8i", 0.3385, 0, 0], ["Te", "2a", 0, 0, 0]]}}, "notes_on_the_results": {"notes": ["Started from a learned potential's guess instead, DFT relaxes the crystal into another form, with space group I4/mmm and 24.36 Å³ per atom, which is 11 meV per atom lower. That form is ferrimagnetic, with moments of up to 0.35 μB within atomic spheres.", "Neighbours in that form: Sc1 has 2 Te at 3.16 Å and 12 Sc (6 at 3.17 to 3.20 and 6 at 3.60 to 3.73 Å). Sc2 has 11 Sc at 3.10 to 3.62 Å and 1 Te at 3.67 Å. Te has 12 Sc (8 at 3.16 and 4 at 3.67 Å).", "The other values and the later notes are of the crystal, and not of that form.", "Another structure of this formula, one built by analogy with a form of Lu₈Te, in space group P-62m, lies 122 meV per atom below the crystal. That structure has a formation energy of −0.297 eV per atom and 24.5 Å³ per atom, and is listed with 9 atoms in its primitive cell. On its own mesh of k-points, that structure's gap is zero in r²SCAN.", "The magnetic order is undecided, since the lowest states are too close to rank with confidence. DFT often gives a metal weak moments that the real one lacks, so this one's may not be real."]}, "run_times": {"relaxation_and_ground_state": ["The learned potential PET-MAD, first guess at the structure, which DFT may not use (9 atoms): 10 s on 4 vCPUs (Intel Xeon).", "r²SCAN single point, 23 runs (9 atoms): from 9 s (192 k-points, light settings) to 93 s (192 k-points, spin-polarised, light settings) on 4 vCPUs (AMD EPYC), summing to 18 min.", "r²SCAN single point, 51 runs (spin-polarised): from 12 s (18 atoms, 96 k-points, light settings) to 53 s (9 atoms, 320 k-points, light settings) on 16 vCPUs (AMD EPYC), summing to 24 min.", "r²SCAN relaxation, 9 runs (spin-polarised): from 16 s (9 atoms, 180 k-points, 5 steps) to 41 s (9 atoms, 180 k-points, 7 steps) on 16 vCPUs (AMD EPYC), summing to 3.7 min.", "r²SCAN relaxation (9 atoms, 81 k-points, spin-polarised, 4 steps): 32 s on 4 vCPUs (AMD EPYC).", "r²SCAN single point, 2 runs (9 atoms, 320 k-points, spin-polarised, light settings): 2.2 to 3.2 min each on 16 vCPUs.", "r²SCAN single point with band energies (9 atoms, 648 k-points, bands at 129 k-points, spin-polarised): 33 s on 16 vCPUs (AMD EPYC).", "r²SCAN single point with density of states (9 atoms, 81 k-points, 648-point k-mesh for the density of states, spin-polarised): 15 s on 16 vCPUs (AMD EPYC).", "r²SCAN+SOC single point with density of states (9 atoms, 81 k-points, 648-point k-mesh for the density of states): 29 s on 16 vCPUs (AMD EPYC).", "Together these used 10 vCPU-hours."]}}